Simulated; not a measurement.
{"formula": "Ti3WZn2", "space_group": "P4/mmm", "property": "relaxed structure and formation energy", "method": {"name": "r²SCAN", "program": "dft", "known_error": "On alloys and other crystals with few anions or none in our tests, it missed measured formation enthalpies by 0.05 eV per atom and volumes by 1.5% on average. Its competing phases and elements may have used any of our builds. Put on one zero, their energies agreed within 0.13 meV per atom in nine of ten, but about one magnetic run in fifty ended in another state."}, "notes": ["A learned potential took the relaxation's first steps, and DFT finished it. No distortion of lower symmetry was looked for, except any that an order of spins or orbitals brings, so the crystal may be unstable against one.", "The values with spin–orbit coupling rest on a further run, with no atom moved and the spins started along c. All the others leave it out.", "The hull is built from a list of measured and predicted phases of these elements, in the same method. Most of those were relaxed by a learned potential and then loosely by DFT, which in a few left the potential's cell as it was.", "In our tests the cohesive energies of 22 transition metals missed by 0.4 eV per atom on average, and a compound carries its elements' errors in proportion.", "The states at the Fermi level are averaged over about 0.1 eV.", "A label such as Ti1 counts that element's sites, in the structure's order.", "The formation energy is relative to ω-Ti (lower in r²SCAN than its usual form), bcc W and hcp Zn.", "Our list of phases has no other structure of this formula, so none was compared.", "r²SCAN can give a metal moments that are too large, or that the real one lacks, and can choose the wrong order."], "caution": "Some of these results are doubtful; see the notes after them.", "values": {"formation_energy_eV_per_atom": -0.173, "energy_above_hull_meV_per_atom": 22, "cohesive_energy_eV_per_atom": 4.33, "band_gap_eV": 0.0, "states_at_fermi_level_per_eV_per_atom": 0.73, "unenhanced_sommerfeld_coefficient_mJ_per_K2_per_mol_of_atoms": 1.71, "density_g_per_cm3": 8.08, "volume_Å3_per_atom": 15.69, "magnetic_order": "antiferromagnetic", "kind_of_order_is_decided_in_this_method": true, "net_moment_μB_per_formula_unit": 0.0, "formation_energy_with_spin_orbit_eV_per_atom": -0.168, "band_gap_with_spin_orbit_eV": 0.0, "states_at_fermi_level_with_spin_orbit_per_eV_per_atom": 0.72, "dimensions_of_bonding": 3, "is_polar": false, "nearest_neighbours_Å": {"Ti–W": 2.7, "Ti–Zn": 2.74}, "neighbours": {"Ti1": "8 Zn at 2.75 Å and 6 Ti (2 at 3.14 and 4 at 3.19 Å)", "Ti2": "4 W at 2.70 Å, 4 Zn at 2.74 Å and 6 Ti (1 at 2.98, 1 at 3.14 and 4 at 3.19 Å)", "W": "8 Ti at 2.70 Å, 2 Zn at 3.05 Å and 4 W at 3.19 Å", "Zn": "8 Ti (4 at 2.74 and 4 at 2.75 Å), 1 W at 3.05 Å and 5 Zn (1 at 3.16 and 4 at 3.19 Å)"}, "lowest_mixture_of_other_formulas": [{"formula": "TiZn", "space_group": "P4/mmm", "share_of_atoms": 0.417, "formation_energy_eV_per_atom": -0.263, "structure_is_by_analogy": true}, {"formula": "Ti2Zn", "space_group": "I4/mmm", "share_of_atoms": 0.375, "formation_energy_eV_per_atom": -0.18, "structure_is_from": "the Materials Project"}, {"formula": "TiW4", "space_group": "R-3m", "share_of_atoms": 0.208, "formation_energy_eV_per_atom": -0.085, "structure_is_from": "our own calculations"}], "energy_above_that_mixture_meV_per_atom": 22}, "structure": {"cell": {"a": 3.189, "c": 9.261}, "sites": [["Ti", "1a", 0, 0, 0], ["Ti", "2g", 0, 0, 0.3391], ["W", "1d", 0.5, 0.5, 0.5], ["Zn", "2h", 0.5, 0.5, 0.1705]], "relaxed_in": "r²SCAN", "before_relaxation": {"source": "a calculated one from the Alexandria database", "space_group": "P4/mmm", "cell": {"a": 3.21, "c": 9.253}, "sites": [["Ti", "1a", 0, 0, 0], ["Ti", "2g", 0, 0, 0.3393], ["W", "1d", 0.5, 0.5, 0.5], ["Zn", "2h", 0.5, 0.5, 0.1679]]}}, "notes_on_the_results": {"notes": ["In its magnetic order, a distortion strains the crystal by up to 0.8%, which is averaged out in the structure that is given."]}, "run_times": {"relaxation_and_ground_state": ["The learned potential PET-MAD, first guess at the structure, which DFT may not use (6 atoms): 17 s on 4 vCPUs (Intel Xeon).", "r²SCAN single point, 13 runs: from 6 s (6 atoms, 100 k-points, spin-polarised) to 28 s (12 atoms, 200 k-points, spin-polarised, light settings) on 4 vCPUs, summing to 3.4 min.", "r²SCAN single point, 5 runs (spin-polarised): from 20 s (24 atoms, 98 k-points, light settings) to 59 s (24 atoms, 256 k-points) on 16 vCPUs, summing to 2.6 min.", "r²SCAN relaxation, 3 runs (spin-polarised): from 10 s (6 atoms, 392 k-points, 6 steps) to 90 s (24 atoms, 98 k-points, 5 steps) on 16 vCPUs, summing to 2.0 min.", "r²SCAN single point with band energies (24 atoms, 256 k-points, bands at 128 k-points, spin-polarised): 92 s on 16 vCPUs (AMD EPYC).", "r²SCAN single point with density of states (24 atoms, 50 k-points, 400-point k-mesh for the density of states, spin-polarised): 43 s on 16 vCPUs (AMD EPYC).", "r²SCAN+SOC single point with density of states (24 atoms, 50 k-points, 400-point k-mesh for the density of states): 2.1 min on 16 vCPUs (AMD EPYC).", "Together these used 2.6 vCPU-hours."]}}